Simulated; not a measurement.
{"formula": "C6H20CuN10", "space_group": "P-1", "property": "Bader charges", "method": {"name": "r²SCAN+rVV10, with Bader's analysis of the density", "program": "our DFT code", "known_error": "In our tests on over 100 crystals, our DFT code's and VASP's mean charges of an element differed by 0.01 e in the median, and by about 0.3 e at most, in perchlorates, where our DFT code's match a calculation with all the electrons."}, "notes": ["Sites are numbered by element in the order of the structure's list, and are given only where an element's atoms differ by 0.05 e or more.", "A Bader charge is not an oxidation state: in a salt it's usually smaller, and in an alloy it also counts how the atoms share the space.", "Our own script averages the atoms' charges, and gives any maximum of the density on a bond between two like atoms of a non-metal or metalloid to those atoms.", "The remaining notes are on the crystal's structure and ground state.", "r²SCAN makes azides too stable beside N₂. So an azide can seem stable though the real one would release energy by giving off N₂.", "Without a U, the gap in r²SCAN+rVV10 of a compound with moments on an open d shell can be several times too narrow.", "r²SCAN+rVV10 can choose the wrong magnetic order, or give one to a crystal that really has none."], "caution": "The crystal's structure or ground state is in some doubt; see the notes after the results.", "values": {"mean_charges_e": {"Cu": 1.06, "C": 0.22, "N": -0.62, "H": 0.19}, "charges_of_unlike_sites_e": {"C1": 0.33, "C2": 0.01, "C3": 0.33, "N1": -1.13, "N2": -0.25, "N3": -1.13, "N4": -0.31, "N5": -0.27, "H1": 0.02, "H2": 0.43, "H3": 0.04, "H4": 0.43, "H5": 0.03, "H6": 0.04, "H7": 0.02, "H8": 0.45, "H9": 0.01, "H10": 0.41}, "mean_basin_volumes_Å3": {"Cu": 10.4, "C": 8.0, "N": 13.3, "H": 5.1}}, "structure": {"cell": {"a": 6.493, "b": 6.62, "c": 8.162, "alpha": 92.05, "beta": 98.93, "gamma": 120.07}, "sites": [["Cu", "1a", 0, 0, 0], ["C", "2i", 0.0399, 0.7421, 0.702], ["C", "2i", 0.2021, 0.3048, 0.3961], ["C", "2i", 0.2675, 0.1214, 0.3538], ["N", "2i", 0.0457, 0.752, 0.884], ["N", "2i", 0.2697, 0.3399, 0.8401], ["N", "2i", 0.3045, 0.1148, 0.1799], ["N", "2i", 0.4175, 0.7445, 0.1512], ["N", "2i", 0.426, 0.298, 0.8447], ["H", "2i", 0.0713, 0.6018, 0.6611], ["H", "2i", 0.0966, 0.4044, 0.096], ["H", "2i", 0.1227, 0.9453, 0.3663], ["H", "2i", 0.1985, 0.7575, 0.9457], ["H", "2i", 0.1892, 0.9086, 0.6787], ["H", "2i", 0.1988, 0.3161, 0.5296], ["H", "2i", 0.3452, 0.4779, 0.3761], ["H", "2i", 0.3695, 0.0039, 0.1655], ["H", "2i", 0.4329, 0.1591, 0.4412], ["H", "2i", 0.4376, 0.2782, 0.1628]], "relaxed_in": "r²SCAN+rVV10", "starting_structure": "a measured one from the Crystallography Open Database"}, "ground_state": {"method": "r²SCAN+rVV10", "program": "our DFT code", "energy_above_hull_meV_per_atom": 189, "magnetic_order": "ferromagnetic", "kind_of_order_is_decided_in_this_method": false}, "notes_on_the_results": {"notes": ["The remaining notes are on the crystal's structure and ground state.", "Its volume ends 7% smaller than in the measured structure from which it began. The calculation leaves out thermal and zero-point expansion.", "The magnetic order is undecided, since the lowest states are too close to rank with confidence."]}, "run_times": {"this_property": ["Our DFT code, r²SCAN+rVV10 single point with Bader charges (37 atoms, 144 k-points, spin-polarised): 70 s on 16 vCPUs (Intel Xeon)."]}}